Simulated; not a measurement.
{"formula": "Zn3AsICl2", "space_group": "Pm", "property": "effective masses", "method": {"name": "r²SCAN+rVV10 without spin–orbit coupling or phonons, as the bare bands' conductivity masses, averaged over each edge's carriers at 300 K", "program": "The DFT code and BoltzTraP2 26.3.1", "known_error": "In our tests against HSE06 with spin–orbit coupling, r²SCAN's mean masses were 8% off for the electrons of 12 semiconductors and 13% off for the holes of nine, which were mostly too light."}, "notes": ["A carrier's mass is the harmonic mean over directions.", "The distance to the next band is the least at one k-point, among the states within 0.1 eV of the edge.", "Spin–orbit coupling on its heavy atoms can change the masses markedly.", "The remaining notes are on the crystal's structure and ground state.", "The gap in r²SCAN+rVV10 is typically 20 to 30% too narrow, by our tests."], "values": {"electron_mass_mₑ": 0.25, "electron_masses_by_direction_mₑ": {"along b": 0.22, "at 2° from the normal to the bc plane": 0.23, "at 2° from c": 0.3}, "electron_density_of_states_mass_mₑ": 0.24, "effective_density_of_conduction_states_at_300_K_per_cm3": 3e+18, "conduction_bottom_at": "Γ", "distance_to_the_next_conduction_band_eV": 1.03, "hole_mass_mₑ": 0.4, "hole_masses_by_direction_mₑ": {"along b": 0.15, "at 6° from c": 1.7, "at 6° from the normal to the bc plane": 3.4}, "hole_density_of_states_mass_mₑ": 0.87, "effective_density_of_valence_states_at_300_K_per_cm3": 2e+19, "valence_top_at": "Γ", "distance_to_the_next_valence_band_eV": 0.74}, "structure": {"cell": {"a": 6.708, "b": 4.096, "c": 6.792, "beta": 94.98}, "sites": [["Zn", "1a", 0, 0, 0], ["Zn", "1a", 0.2718, 0, 0.5125], ["Zn", "1b", 0.4528, 0.5, 0.9682], ["As", "1a", 0.3075, 0, 0.8609], ["I", "1b", 0.4881, 0.5, 0.3771], ["Cl", "1a", 0.9654, 0, 0.3336], ["Cl", "1b", 0.808, 0.5, 0.9087]], "relaxed_in": "r²SCAN+rVV10", "starting_structure": "a calculated one, made by putting other elements into a structure from the Materials Project or the Crystallography Open Database and relaxing it with the learned potential PET-OMat"}, "ground_state": {"method": "r²SCAN+rVV10", "program": "dft", "energy_above_hull_meV_per_atom": 15, "magnetic_order": "none"}, "run_times": {"this_property": ["r²SCAN+rVV10 single point with band energies (7 atoms, 54 k-points, bands at 87 k-points): 20 s on 4 vCPUs (Intel Xeon).", "r²SCAN+rVV10 single point with band energies, 4 runs (7 atoms, 54 k-points): from 6 s (bands at 141 k-points) to 39 s (bands at 259 k-points) on 16 vCPUs, summing to 60 s.", "BoltzTraP2, band interpolation and Boltzmann transport (7 atoms, 2 bands, 463 irreducible k-points): 4 s on 4 vCPUs (AMD EPYC).", "Together these used 18 vCPU-minutes."]}}